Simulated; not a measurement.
{"formula": "C12H20", "space_group": "P-1", "property": "refractive index and optical absorption", "method": {"name": "r²SCAN+rVV10 by independent particles, moved to HSE06's gap, without excitons, local fields, phonons or spin–orbit coupling", "program": "dft", "known_error": "In our tests on three crystals of molecules or rare-gas atoms the refractive index was 6 to 9% too high, partly because their relaxed cells are denser than the measured ones."}, "notes": ["Local fields, which are strong in a molecule or a molecular ion, would lower the index most along its bonds, and can halve the birefringence.", "The onsets rest on HSE06's gap, which is too narrow in such crystals, and leave out excitons, which lower a real edge and so take back much of that error, or reverse it. In our two tests, that gap lay 0.3 and 0.4 eV above the measured edge of absorption.", "The remaining notes are on the crystal's structure and ground state.", "In a crystal of molecules, the gap in r²SCAN+rVV10 was typically 35 to 45% narrower than by G₀W₀ in our tests."], "structure": {"cell": {"a": 5.114, "b": 6.048, "c": 8.229, "alpha": 71.07, "beta": 76, "gamma": 74.88}, "sites": [["C", "2i", 0.0059, 0.416, 0.2872], ["C", "2i", 0.0316, 0.4493, 0.5807], ["C", "2i", 0.1486, 0.1876, 0.6514], ["C", "2i", 0.2583, 0.5427, 0.7848], ["C", "2i", 0.3673, 0.2779, 0.8599], ["C", "2i", 0.4134, 0.147, 0.7224], ["H", "2i", -0.0037, 0.1087, 0.76], ["H", "2i", 0.0794, 0.2255, 0.3393], ["H", "2i", 0.165, 0.4791, 0.1771], ["H", "2i", 0.1866, 0.0896, 0.5551], ["H", "2i", 0.2184, 0.6383, 0.8835], ["H", "2i", 0.2182, 0.2036, 0.9725], ["H", "2i", 0.4156, 0.6182, 0.6796], ["H", "2i", 0.426, 0.7875, 0.3849], ["H", "2i", 0.4421, 0.7502, 0.0912], ["H", "2i", 0.4864, 0.9559, 0.7763]], "relaxed_in": "r²SCAN+rVV10", "starting_structure": "a measured one from the Crystallography Open Database"}, "values": {"refractive_index_at_long_wavelengths": 1.68, "electronic_permittivity": 2.82, "refractive_index_at_589_nm": 1.7, "refractive_index_at_589_nm_by_polarisation": {"at 20° from a": 1.65, "at 19° from b": 1.65, "at 25° from c": 1.8}, "birefringence_at_long_wavelengths": 0.135, "birefringence_at_589_nm": 0.154, "abbe_number": 45, "onset_of_direct_absorption_at_1_per_μm_eV": 5.04, "onset_above_band_gap_eV": 0.01, "onset_of_direct_absorption_at_10_per_μm_eV": 5.46, "direct_absorption_at_589_nm_per_μm": 0, "efficiency_of_an_ideal_solar_cell_0.5_μm_thick_by_direct_absorption_percent": 0.0}, "ground_state": {"method": "r²SCAN+rVV10", "program": "dft", "energy_above_hull_meV_per_atom": 68, "magnetic_order": "none"}, "notes_on_the_results": {"notes": ["Every transition is moved up by 0.91 eV, which makes the least direct gap 5.03 eV, as in HSE06. That is also its band gap.", "The transition across r²SCAN+rVV10's least direct gap, at Γ, is allowed: its Kane energy 2|p|²/m is 1.68 eV, as a mean over polarisations.", "Some polarisation reaches 1 per μm at 5.03 eV, and at 6.76 eV all of them do, a spread of 1.74 eV. The first polarisation lies at 23° from c and the last at 43° from b, 84° apart.", "Up to 12 eV, the mean ε₂, smoothed by 0.1 eV, has a peak of 1.9 at 6.0 eV.", "The remaining notes are on the crystal's structure and ground state.", "Its volume ends 6% smaller than in the measured structure from which it began. The calculation leaves out thermal and zero-point expansion."]}, "run_times": {"this_property": ["HSE06 single point with band energies (32 atoms, 24 k-points, bands at 4 k-points): 11 s on 16 vCPUs (AMD EPYC).", "r²SCAN+rVV10 single point with independent-particle optics (32 atoms, 90 k-points, 99 bands, k·p interpolation between the k-points): 23 s on 16 vCPUs (AMD EPYC).", "r²SCAN+rVV10 single point with independent-particle optics (32 atoms, 90 k-points, 1 k-point for the optics, 45 empty bands): 15 s on 16 vCPUs (AMD EPYC).", "Together these used 13 vCPU-minutes."]}}